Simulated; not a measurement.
{"formula": "CaRh2Sn2", "space_group": "I4/mmm", "property": "orbital make-up of the electronic states", "method": {"name": "r²SCAN, with Löwdin's projections of the states", "program": "our DFT code", "known_error": "In our tests on 61 crystals, our DFT code and VASP agreed within 0.05 eV on a centre and 1 point on a share nine times in ten, but another choice of orbitals often changes a share by 10 to 60% of itself, and typically moves a centre by 0.1 eV, or by 0.3 for an early metal's d and 0.7 for a metal's p."}, "notes": ["Our DFT code projects the states on free atoms' orbitals, made orthogonal by Löwdin's method, and our own script averages over energy, so counts and shares are approximate.", "A shell's centre is the mean energy of the middle 80% of its filled states, over all its element's atoms, and its marks are the means around their 10% and 90% points. Its count includes its share of the bonds, so a formally empty shell has one too.", "Energies are from the Fermi level, and states are counted down to −12 eV, or −17 for Sn 5s and Sn 5p. A shell may have gaps between its marks, so its centre is a mean and needn't be a level. Weight in a distant band can pull a mark far out, and the centre too.", "Densities of states are of both spins, and are converged to about 5%, except beside narrow peaks and in dips. Those at the Fermi level are averaged over about 0.1 eV, so beside a steep edge they take in its tail.", "The rest of the states lies in shells that aren't named, such as most elements' outer s, or in no orbital, as between the atoms. Most metals' empty p shells aren't projected on, so their neighbours' counts and shares take in part of that weight.", "The empty d shell of Ca is projected on for the shares, and not for the counts.", "The d shell of Ca is wide enough to take in part of the neighbours' states, so its weight at the Fermi level can be too high.", "These states are calculated without spin–orbit coupling, which would split Sn 5p."], "caution": "The crystal's structure or ground state is in some doubt; see the notes after the results.", "structure": {"cell": {"a": 4.369, "c": 11.359}, "sites": [["Ca", "2a", 0, 0, 0], ["Rh", "4d", 0, 0.5, 0.25], ["Sn", "4e", 0, 0, 0.3717]], "relaxed_in": "r²SCAN", "starting_structure": "a calculated one from the Open Quantum Materials Database"}, "values": {"filled_shells": {"Rh 4d": {"electrons_per_atom": 8.5, "centre_eV": -2.5, "lower_mark_eV": -4.2, "upper_mark_eV": -1.2}, "Sn 5s": {"electrons_per_atom": 1.4, "centre_eV": -7.96, "lower_mark_eV": -9.4, "upper_mark_eV": -3.3}, "Sn 5p": {"electrons_per_atom": 2.9, "centre_eV": -3.19, "lower_mark_eV": -5.4, "upper_mark_eV": -0.9}}, "states_at_the_fermi_level_per_eV_per_atom": 0.34, "mean_states_per_eV_per_atom_in_ranges_from_the_fermi_level": {"−1.5 to 0 eV": 0.55, "−0.3 to 0 eV": 0.33, "0 to 0.3 eV": 0.42, "0 to 1.5 eV": 0.54}, "shares_at_the_fermi_level_percent": {"Rh 4d": 43, "Sn 5p": 30, "Ca 3d": 14, "Sn 5s": 4, "the rest": 9}, "states_at_the_fermi_level_per_eV_per_atom_of_its_element": {"Ca 3d": 0.23, "Rh 4d": 0.36, "Sn 5s": 0.037, "Sn 5p": 0.25}}, "ground_state": {"method": "r²SCAN", "program": "our DFT code", "energy_above_hull_meV_per_atom": 21, "magnetic_order": "none"}, "notes_on_the_results": {"notes": ["Within 1.5 eV of the Fermi level the density of states, per eV and atom and averaged over about 0.1 eV, is highest (1.42) at the lower end of that range. Within 1.5 eV of the Fermi level it is lowest (0.32) at −0.05 eV.", "The remaining notes are on the crystal's structure and ground state.", "The crystal lies 21 meV per atom above another structure of this formula, one from Alexandria in space group P4/nmm."]}, "run_times": {"this_property": ["Our DFT code, r²SCAN single point with density of states, 2 runs (5 atoms, 9×9×9 k-mesh, 16×16×16 k-mesh for the density of states): 31 to 34 s each on 4 vCPUs (AMD EPYC).", "Of these, the runs added for the analysis of the shells (methods run: r²SCAN) used 2.3 vCPU-minutes.", "Of these, the runs added for the analysis of the Fermi level (methods run: r²SCAN) used 2.1 vCPU-minutes.", "A calculation may also rest on runs that weren't added for it."]}}